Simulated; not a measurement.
{"formula": "Cu2MnSiS4", "space_group": "Pmn2_1", "property": "infrared spectrum", "method": {"name": "r²SCAN, from the harmonic vibrations at Γ and the Born charges, with those charges from Berry phases, and with the electronic permittivity in PBEsol+U (U = 3.9 eV on Mn)", "program": "dft", "known_error": "In our tests of r²SCAN on 200 measured infrared and Raman lines of 41 crystals, half of the frequencies were within 1.6% and nine in ten within 7%, soft ones worst, but no intensity was compared with a measurement; none of those tests was on a magnet."}, "notes": ["By symmetry, the optical modes are 10A2, seen in Raman spectra alone; and 13A1 + 9B1 + 13B2, seen in both Raman and infrared spectra.", "Only a few kinds of bond are examined in naming a mode's motion, so it may also stretch others.", "The magnetic order has less symmetry than the atoms, and the modes are averaged over its domains, so any splitting that it causes is left out.", "The lines are at their harmonic, transverse frequencies. Stability away from Γ wasn't calculated. Intensities are areas, averaged over directions and for a mole of the formula as it's written. A relative one has the largest as 100, and is null where symmetry forbids the line. Brackets give the direction of the field that is absorbed. Only the main shares of the kinetic energy are given.", "The remaining notes are on the crystal's structure and ground state.", "r²SCAN can choose the wrong magnetic order, or give one to a crystal that really has none."], "caution": "Some of these results are doubtful; see the notes after them.", "values": {"infrared_active_lines": 35, "strongest_line_cm-1": 490, "its_intensity_km_per_mol": 527, "total_intensity_km_per_mol": 2216, "highest_polar_longitudinal_frequency_cm-1": 533, "lines": [{"frequency_cm-1": 61, "symmetry": "A2", "relative_intensity": null, "raman_active": true, "kinetic_energy": "Cu 78%, S 22%"}, {"frequency_cm-1": 69, "symmetry": "A2", "relative_intensity": null, "raman_active": true, "kinetic_energy": "Mn 50%, S 32%"}, {"frequency_cm-1": 74, "symmetry": "A1 (∥ c)", "relative_intensity": 0, "raman_active": true, "kinetic_energy": "Cu 61%, S 21%, Mn 15%"}, {"frequency_cm-1": 77, "symmetry": "B1 (∥ a)", "relative_intensity": 0, "raman_active": true, "kinetic_energy": "Cu 48%, Mn 32%, S 20%"}, {"frequency_cm-1": 85, "symmetry": "A2", "relative_intensity": null, "raman_active": true, "kinetic_energy": "Cu 87%"}, {"frequency_cm-1": 86, "symmetry": "B1 (∥ a)", "relative_intensity": 0, "raman_active": true, "kinetic_energy": "Cu 80%"}, {"frequency_cm-1": 89, "symmetry": "B2 (∥ b)", "relative_intensity": 0, "raman_active": true, "kinetic_energy": "Cu 46%, Mn 35%, S 18%"}, {"frequency_cm-1": 91, "symmetry": "A1 (∥ c)", "relative_intensity": 0, "raman_active": true, "kinetic_energy": "Mn 44%, Cu 32%, S 22%"}, {"frequency_cm-1": 101, "symmetry": "B2 (∥ b)", "relative_intensity": 0, "raman_active": true, "kinetic_energy": "Cu 48%, S 24%, Mn 18%"}, {"frequency_cm-1": 106, "symmetry": "A2", "relative_intensity": null, "raman_active": true, "kinetic_energy": "Cu 79%"}, {"frequency_cm-1": 115, "symmetry": "B2 (∥ b)", "relative_intensity": 0, "raman_active": true, "kinetic_energy": "Mn 43%, Cu 40%, S 16%"}, {"frequency_cm-1": 117, "symmetry": "B1 (∥ a)", "relative_intensity": 0, "raman_active": true, "kinetic_energy": "Cu 85%"}, {"frequency_cm-1": 118, "symmetry": "A1 (∥ c)", "relative_intensity": 0, "raman_active": true, "kinetic_energy": "Cu 67%, Mn 20%"}, {"frequency_cm-1": 124, "symmetry": "A1 (∥ c)", "relative_intensity": 0, "raman_active": true, "kinetic_energy": "Mn 44%, Cu 35%"}, {"frequency_cm-1": 138, "symmetry": "B2 (∥ b)", "relative_intensity": 0, "raman_active": true, "kinetic_energy": "Cu 72%, Mn 22%"}, {"frequency_cm-1": 181, "symmetry": "B2 (∥ b)", "relative_intensity": 8, "raman_active": true, "kinetic_energy": "S 37%, Cu 27%, Si 21%"}, {"frequency_cm-1": 190, "symmetry": "A1 (∥ c)", "relative_intensity": 0, "raman_active": true, "kinetic_energy": "S 48%, Cu 27%, Si 23%", "motion": "stretches Cu–S"}, {"frequency_cm-1": 200, "symmetry": "B1 (∥ a)", "relative_intensity": 11, "raman_active": true, "kinetic_energy": "S 41%, Cu 23%, Mn 21%", "motion": "stretches Cu–S"}, {"frequency_cm-1": 206, "symmetry": "A1 (∥ c)", "relative_intensity": 10, "raman_active": true, "kinetic_energy": "S 37%, Cu 28%, Si 18%", "motion": "stretches Cu–S"}, {"frequency_cm-1": 207, "symmetry": "A2", "relative_intensity": null, "raman_active": true, "kinetic_energy": "S 53%, Si 26%, Mn 19%"}, {"frequency_cm-1": 221, "symmetry": "B2 (∥ b)", "relative_intensity": 0, "raman_active": true, "kinetic_energy": "S 47%, Si 24%, Cu 20%", "motion": "stretches Cu–S"}, {"frequency_cm-1": 243, "symmetry": "A2", "relative_intensity": null, "raman_active": true, "kinetic_energy": "S 78%, Cu 22%", "motion": "stretches Cu–S"}, {"frequency_cm-1": 262, "symmetry": "B2 (∥ b)", "relative_intensity": 0, "raman_active": true, "kinetic_energy": "S 90%", "motion": "stretches Cu–S"}, {"frequency_cm-1": 264, "symmetry": "A1 (∥ c)", "relative_intensity": 3, "raman_active": true, "kinetic_energy": "S 87%", "motion": "stretches Cu–S"}, {"frequency_cm-1": 272, "symmetry": "B1 (∥ a)", "relative_intensity": 6, "raman_active": true, "kinetic_energy": "S 86%", "motion": "stretches Cu–S"}, {"frequency_cm-1": 273, "symmetry": "A2", "relative_intensity": null, "raman_active": true, "kinetic_energy": "S 76%, Mn 22%"}, {"frequency_cm-1": 274, "symmetry": "B1 (∥ a)", "relative_intensity": 4, "raman_active": true, "kinetic_energy": "S 80%", "motion": "stretches Cu–S"}, {"frequency_cm-1": 285, "symmetry": "B1 (∥ a)", "relative_intensity": 17, "raman_active": true, "kinetic_energy": "S 87%", "motion": "stretches Cu–S"}, {"frequency_cm-1": 287, "symmetry": "A2", "relative_intensity": null, "raman_active": true, "kinetic_energy": "S 86%", "motion": "stretches Cu–S"}, {"frequency_cm-1": 289, "symmetry": "A1 (∥ c)", "relative_intensity": 16, "raman_active": true, "kinetic_energy": "S 87%", "motion": "stretches Cu–S"}, {"frequency_cm-1": 308, "symmetry": "B1 (∥ a)", "relative_intensity": 5, "raman_active": true, "kinetic_energy": "S 86%", "motion": "stretches Cu–S"}, {"frequency_cm-1": 309, "symmetry": "B2 (∥ b)", "relative_intensity": 7, "raman_active": true, "kinetic_energy": "S 87%", "motion": "stretches Cu–S"}, {"frequency_cm-1": 309, "symmetry": "B2 (∥ b)", "relative_intensity": 1, "raman_active": true, "kinetic_energy": "S 84%"}, {"frequency_cm-1": 309, "symmetry": "A2", "relative_intensity": null, "raman_active": true, "kinetic_energy": "S 90%", "motion": "stretches Cu–S"}, {"frequency_cm-1": 311, "symmetry": "A1 (∥ c)", "relative_intensity": 7, "raman_active": true, "kinetic_energy": "S 75%, Mn 17%"}, {"frequency_cm-1": 318, "symmetry": "B2 (∥ b)", "relative_intensity": 16, "raman_active": true, "kinetic_energy": "S 80%, Mn 16%"}, {"frequency_cm-1": 323, "symmetry": "A1 (∥ c)", "relative_intensity": 13, "raman_active": true, "kinetic_energy": "S 81%"}, {"frequency_cm-1": 383, "symmetry": "B2 (∥ b)", "relative_intensity": 3, "raman_active": true, "kinetic_energy": "S 98%"}, {"frequency_cm-1": 383, "symmetry": "A1 (∥ c)", "relative_intensity": 0, "raman_active": true, "kinetic_energy": "S 100%"}, {"frequency_cm-1": 489, "symmetry": "B1 (∥ a)", "relative_intensity": 99, "raman_active": true, "kinetic_energy": "Si 60%, S 40%", "motion": "stretches Si–S"}, {"frequency_cm-1": 490, "symmetry": "A1 (∥ c)", "relative_intensity": 100, "raman_active": true, "kinetic_energy": "Si 59%, S 41%", "motion": "stretches Si–S"}, {"frequency_cm-1": 497, "symmetry": "A1 (∥ c)", "relative_intensity": 3, "raman_active": true, "kinetic_energy": "Si 61%, S 39%", "motion": "stretches Si–S"}, {"frequency_cm-1": 499, "symmetry": "A2", "relative_intensity": null, "raman_active": true, "kinetic_energy": "Si 61%, S 39%", "motion": "stretches Si–S"}, {"frequency_cm-1": 506, "symmetry": "B2 (∥ b)", "relative_intensity": 5, "raman_active": true, "kinetic_energy": "Si 63%, S 37%", "motion": "stretches Si–S"}, {"frequency_cm-1": 512, "symmetry": "B2 (∥ b)", "relative_intensity": 82, "raman_active": true, "kinetic_energy": "Si 61%, S 39%", "motion": "stretches Si–S"}]}, "structure": {"cell": {"a": 7.49, "b": 6.38, "c": 6.16}, "sites": [["Cu", "4b", 0.2485, 0.1764, 0], ["Mn", "2a", 0, 0.3441, 0.4913], ["Si", "2a", 0, 0.6762, 0.9909], ["S", "2a", 0, 0.3569, 0.8838], ["S", "2a", 0, 0.6904, 0.3388], ["S", "4b", 0.2312, 0.8364, 0.8696]], "relaxed_in": "r²SCAN", "starting_structure": "a calculated one from the Materials Project"}, "ground_state": {"method": "r²SCAN", "program": "dft", "energy_above_hull_meV_per_atom": 0, "magnetic_order": "antiferromagnetic"}, "notes_on_the_results": {"notes": ["HSE06 gave no electronic permittivity. The response to a field didn't converge with the k-points of our usual mesh, and no finer one was run. So PBEsol stood in for HSE06, with a U of 3.9 eV on Mn. In our tests PBEsol+U's value was 8 to 34% above HSE06's in seven magnets, and 81% in one with a narrow gap, so it doesn't compare well with another crystal's in HSE06.", "The second strongest line, at 489 cm⁻¹, is 99% as strong as the strongest, so a small error could make them change places.", "The Born charges, as means over directions and each element's atoms, are 0.59 for Cu, 2.11 for Mn, 2.96 for Si and −1.56 for S. A line's dipole needn't follow from the mean Born charges, since their principal values run from −2.47 to −0.88 for S.", "The remaining notes are on the crystal's structure and ground state.", "Without a U, the gap in r²SCAN of a compound with moments on an open d shell can be several times too narrow."]}, "run_times": {"this_property": ["r²SCAN finite-difference Γ-point phonons with their ground state (32 atoms, 32 k-points, spin-polarised): 75 min on 16 vCPUs (AMD EPYC).", "r²SCAN single point with Berry-phase polarisation, 49 runs (32 atoms, 45 k-points, spin-polarised): 2.6 to 10 min each on 16 vCPUs, summing to 4.3 h.", "HSE06 single point (32 atoms, 8 k-points, spin-polarised): 72 s on 16 vCPUs (AMD EPYC).", "HSE06 DFPT permittivity and Born charges with their ground state (32 atoms, 8 k-points, spin-polarised): 47 min on 32 vCPUs (AMD EPYC).", "PBEsol+U single point (32 atoms, 16 k-points, spin-polarised): 30 s on 4 vCPUs (AMD EPYC).", "PBEsol+U single point (32 atoms, 72 k-points, spin-polarised): 60 s on 16 vCPUs (Intel Xeon).", "PBEsol+U single point with band energies, 2 runs (32 atoms, 72 k-points, spin-polarised): 32 s (bands at 5 k-points) and 2.1 min (bands at 75 k-points) on 16 vCPUs (AMD EPYC).", "PBEsol+U DFPT permittivity and Born charges with their ground state (32 atoms, 8 k-points, spin-polarised): 3.7 min on 16 vCPUs (AMD EPYC).", "PBEsol+U DFPT permittivity and Born charges with their ground state (32 atoms, 32 k-points, 256-point k-mesh for the field's response in a reduced basis, spin-polarised): 12 min on 32 vCPUs (AMD EPYC).", "Together these used 123 vCPU-hours."]}}